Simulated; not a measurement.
{"formula": "Y2Ni2Ga", "space_group": "Immm", "property": "surface energy and work function", "of": {"face": "(0 1 1)", "termination": "Y, with Ni at 0.14 Å beneath it as cut"}, "method": {"name": "r²SCAN on a slab", "program": "dft", "known_error": "In our r²SCAN tests, work functions were 0.2 eV too low on average and up to 0.7 (37 faces of 16 crystals), and five elements' mean surface energies within 21% of measurement; compounds' are untested."}, "notes": ["The slab has no spin, so any moment that Ni would take up at the face is left out.", "The surface stress is rough: in our test on one face of a metal, it went from 0.8 to 1.9 N/m with the mesh and the thickness.", "The slab is bare and stoichiometric. A learned potential (PET-OMat) chose its cut and starting positions, from which r²SCAN relaxed it. A reconstruction may have been missed, and no other thickness was tried."], "caution": "The crystal's structure or ground state is in some doubt; see the notes after the results.", "structure": {"cell": {"a": 4.169, "b": 5.329, "c": 8.262}, "sites": [["Y", "4i", 0, 0, 0.2982], ["Ni", "4g", 0, 0.2676, 0], ["Ga", "2b", 0, 0.5, 0.5]], "relaxed_in": "r²SCAN", "starting_structure": "a calculated one from the Materials Project", "slab": {"atoms": 20, "thickness_A": 17.9, "surface_cell": {"a": 4.17, "b": 5.34, "gamma": 67.0}}}, "values": {"surface_energy_J_per_m2": 1.36, "work_function_eV": 2.9, "tensile_surface_stress_averaged_over_directions_N_per_m": 1.7, "outer_atoms_move_out_from_slab_middle_A": {"Y": 0.06}}, "ground_state": {"method": "r²SCAN", "program": "dft", "energy_above_hull_meV_per_atom": 0, "magnetic_order": "none"}, "notes_on_the_results": {"notes": ["The cut breaks 19.5 Y–Ni (2.94 Å), 14.6 Y–Y (3.33 to 3.48 Å), 9.8 Y–Ga (3.14 Å) and 4.9 Ni–Ni (2.48 Å) bonds per nm², for the two new faces together.", "The remaining notes are on the crystal's structure and ground state.", "Learned potentials relaxed some other structures of this formula and put them higher, and DFT didn't calculate them, so one may still be lower."]}, "run_times": {"this_property": ["The learned potential PET-OMat, first guess at the structure, which DFT may not use (5 atoms): 7 s on 4 vCPUs (Intel Xeon).", "The learned potential PET-OMat, screening and relaxations of candidate slabs, 3 runs (at most 112 atoms): from 37 s (1 face) to 2.5 min (12 faces) on 16 vCPUs (AMD EPYC), summing to 3.8 min.", "r²SCAN relaxation in a fixed cell, 4 runs (cell with vacuum): from 32 s (20 atoms, 81 k-points, 4 steps) to 68 s (20 atoms, 49 k-points, 5 steps) on 16 vCPUs (AMD EPYC), summing to 3.4 min.", "r²SCAN single point, 5 runs: from 26 s (10 atoms, 1,188 k-points) to 80 s (40 atoms, 66 k-points, cell with vacuum) on 16 vCPUs (AMD EPYC), summing to 3.7 min.", "r²SCAN single point, 3 runs (5 atoms): from 41 s (2,178 k-points) to 75 s (2,288 k-points) on 4 vCPUs (AMD EPYC), summing to 3.1 min.", "Together these used 3.1 vCPU-hours.", "These runs were for 4 cuts of its faces together."]}}